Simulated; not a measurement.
{"formula": "RbScSnI6", "space_group": "P312", "property": "spin–orbit splittings at the band edges", "method": {"name": "r²SCAN with spin–orbit coupling", "program": "dft", "known_error": "In our tests on 11 semiconductors with no atom heavier than tellurium, r²SCAN's split-off energies were typically 5% under the measured ones (in Carrier and Wei, arXiv:cond-mat/0403409), while its gaps are usually too narrow, and its spin splittings have had only one test against measurement (Sakano et al., arXiv:1205.3005)."}, "notes": ["The bands, and so the gap, were made self-consistent with spin–orbit coupling, with no atom moved.", "Coordinates of k are in the reciprocal axes of the conventional cell.", "The remaining notes are on the crystal's structure and ground state.", "The gap of a halide in r²SCAN+rVV10 is typically 25 to 35% too narrow, by our tests.", "With spin–orbit coupling a gap in r²SCAN+rVV10 is usually too narrow, so it needn't be nearer the real one than the gap without."], "structure": {"cell": {"a": 7.866, "c": 7.511}, "sites": [["Rb", "1a", 0, 0, 0], ["Sc", "1d", "1/3", "2/3", 0.5], ["Sn", "1f", "2/3", "1/3", 0.5], ["I", "6l", 0.0246, 0.3833, 0.2721]], "relaxed_in": "r²SCAN+rVV10", "starting_structure": "a calculated one from the Alexandria database"}, "values": {"r²SCAN_gap_without_the_coupling_eV": 2.22, "r²SCAN_gap_with_the_coupling_eV": 2.06, "valence_top_at": "near k = (0.67, −0.33, 0.25)", "conduction_bottom_at": "near k = (0.33, 0.33, 0.08)", "valence_spin_splitting_meV": 150, "conduction_spin_splitting_meV": 16}, "ground_state": {"method": "r²SCAN+rVV10", "program": "dft", "energy_above_hull_meV_per_atom": 42, "magnetic_order": "none"}, "notes_on_the_results": {"notes": ["Without the coupling, neither edge is a threefold level that lies clear of the other bands, so no split-off energy is given.", "Spins at the valence edge: the band's two branches lie 147 meV apart, with their spins along [0 0 1]. The edge is a valley away from the k-points at which time reversal makes them meet, so it has no linear coefficient. Of such points the band comes nearest to the edge at M, 160 meV lower, near which its branches part by 2αk, with α of 0.58 eV Å roughly along [0 3 1], 0.32 along [2 1 0], and 0.09 at right angles to both.", "Spins at the conduction edge: the band's two branches lie 16 meV apart, with their spins along [0 0 1]. The edge is a valley away from the k-points at which time reversal makes them meet, so it has no linear coefficient. Of such points the band comes nearest to the edge at M, 34 meV higher, near which its branches part by 2αk, with α of 0.11 eV Å along [2 1 0], 0.05 along [0 3 1], and next to nothing at right angles to both."]}, "run_times": {"this_property": ["r²SCAN single point, 2 runs (9 atoms): 17 s (3×3×3 k-mesh) and 32 s (5×5×5 k-mesh) on 4 vCPUs (Intel Xeon).", "r²SCAN single point with band energies, 3 runs (9 atoms, 3×3×3 k-mesh): from 36 s (bands at 24 k-points) to 45 s (bands at 39 k-points) on 4 vCPUs (Intel Xeon), summing to 2.0 min.", "r²SCAN+SOC single point with band energies (9 atoms, 3×3×3 k-mesh, with a search for the band edges over many further k-points): 91 s on 16 vCPUs (Intel Xeon).", "Together these used 35 vCPU-minutes."]}}